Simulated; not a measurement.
{"step": "cod* → cyclo[CH2CH2CHCHCH2CHCHCH]* + H*", "abbreviations": {"cod": "1,5-cyclooctadiene, C8H12"}, "face": "θ-CuAl₂(101)", "about": "Part of a network of reactions for the thermal atomic layer deposition of CuAl2 on itself. The slab was cut from the crystal at rev-vdW-DF2's lattice (a = 6.044, c = 4.870 Å), and is 6.3 Å thick, with its lowest 42% of atoms held and Al and Cu outermost. In rev-vdW-DF2 its surface energy is 20% above that of the lowest face that was tried, (001), at chemical potentials midway between those of the film's equilibria with its two neighbouring solids. In rev-vdW-DF2's tests of this slab with Cl, CO and an adatom, a finer k-mesh than the energies' moved an energy of adsorption by up to 0.03 eV (2.5%), a wider cell (where the site was the same) by 0.01 eV (1.1%), and more held layers by 0.11 eV (10.4%), where the percentages are of those energies' mean size. By rev-vdW-DF2's static energies this ending would take up more Al even at the film's Al-poor limit, so a lone fragment here binds to a face that would probably be partly covered. The film is taken to be this form of the crystal, though it may grow in another, or be amorphous.", "method": "Plane-wave PAW DFT in our DFT code. rev-vdW-DF2 made the structures and vibrations, from starts that learned potentials proposed, and r²SCAN+rVV10, optB88-vdW and RPBE are single points on those structures. optB88-vdW is close kin to rev-vdW-DF2, so their agreement shows little, and RPBE has no dispersion, so it binds large fragments too weakly. A star marks what is adsorbed. Each fragment is alone in its cell on a clean face, where a film that grows is crowded and rough. Energies are electronic, with no zero-point energy unless they say so. The slab is Al48Cu24, with its lowest 30 atoms held, in a cell of 1.41 nm² by 25 Å, with a dipole correction. Its k-mesh is 2×2 shifted for structures and 3×3 shifted for energies, which are extrapolated from a Gaussian smearing of 0.2 eV. Each energy had a search for lower electronic states. rev-vdW-DF2's also tested for a magnet, and the other methods have spin only where it found one. Wavenumbers are with the slab held still, so by the reduced mass the stretch of a bond to one of its atoms is too low, by up to about half where that atom is much the lighter. Reactants and products are each at their lowest found, and apart, from runs that aren't among those timed here. Free molecules and solids were relaxed in rev-vdW-DF2 too, in cells and meshes of their own, and each method has one cutoff for them and the slab. Atoms count as bonded within 1.22 times the sum of their covalent radii plus 0.1 Å, and hollows of different stacking aren't told apart.", "search": "The learned potential PET-MAD began 18 scans and 40 guesses with the bonds half made, and refined the lowest, which it also tried at 24 other places. Another learned potential climbed from 32 copies of the lowest tops. DFT tried 3 of the lowest paths, and a lower one may exist. Moves between sites and conformers are taken to be faster than the step. One calculator jumped between all these structures, which is the likely cause of any warning on its trajectory's energy.", "known_errors": ["Against 15 barriers of small molecules on Ru, Rh, Ir and NiAl, derived from measurements (three are those of functionals that match molecular beams, one of them RPBE), the mean absolute error was 0.41 eV (46% of the mean size) in rev-vdW-DF2, 0.50 (55%) in r²SCAN+rVV10, 0.35 (39%) in optB88-vdW and 0.16 (18%) in RPBE. On average rev-vdW-DF2 put the 7 from the gas 0.56 eV (77%) too low, the 5 splittings on the surface 0.29 eV (31%) too low and the 3 recombinations 0.28 eV (22%) too high. In rev-vdW-DF2, 29 differences between them of over 0.2 eV (0.87 on average) were 58% off, and 86% had the right sign. So rev-vdW-DF2 missed our pass mark (0.2 eV and 25%, with differences under 50% off and 85% right in sign). RPBE met it. Trends between faces are barely tested. No measured case had a halogen, a precursor or a large ligand, or was on Mo or a silicide.", "A random 162 steps were searched again on PET-MAD alone, about three times as hard and from another seed. In rev-vdW-DF2 its top was over 0.1 eV lower (about 14% of a typical barrier) in 24, and that much higher in 11. Only 10 of the lower ones were converged saddles that lead to the products, and those were at most 0.5 eV lower.", "As a test of the program alone, VASP made r²SCAN+rVV10 single points on the same structures for 1099 steps of smaller fragments without spin. Its barriers differed from our DFT code's by a mean 0.004 eV (0.6% of their mean size), and by at most 0.03."], "outcome": "The top is a saddle that was converged on DFT's forces, with a negative curvature along its mode. DFT relaxations from its two sides gave the structures before and after it. Those could stop at 0.05 eV/Å, so either may be a shelf and no true minimum.", "top_above_the_reactants_eV": {"rev-vdW-DF2": 0.87, "r²SCAN+rVV10": 0.79, "optB88-vdW": 0.93, "RPBE": 1.18, "range": "0.39 eV, 41% of their mean size (0.14 eV without RPBE)"}, "top_above_the_free_molecule_eV": {"rev-vdW-DF2": 0.2, "r²SCAN+rVV10": 0.09, "optB88-vdW": 0.16, "RPBE": 1.45, "range": "1.36 eV, 286% of their mean size (0.11 eV without RPBE)", "signs": "agree"}, "reaction_energy_eV": {"rev-vdW-DF2": 0.02, "r²SCAN+rVV10": -0.22, "optB88-vdW": 0.09, "RPBE": 0.26, "range": "0.48 eV, 325% of their mean size (0.31 eV without RPBE)", "signs": "differ"}, "rates": {"about": "By transition-state theory, at kT/h over the highest in free energy of the top and the two sides, with no tunnelling, diffusion or count of equivalent paths. Where two fragments meet, a constant is per site, and is to be multiplied by both coverages. The adsorbate's atoms vibrate harmonically on a rigid slab, with imaginary modes and those under 50 cm⁻¹ raised to that, which understates the entropy of what is loosely bound.", "°C": [200, 300, 400], "forward": {"rev-vdW-DF2_zero_point_change_to_the_top_eV": -0.21, "rev-vdW-DF2_prefactor_over_the_top_at_300_°C_per_s": "9.9e+11", "log10_rate_constant_per_s": {"rev-vdW-DF2": [5.0, 6.2, 7.2], "r²SCAN+rVV10": [5.8, 6.9, 7.8], "optB88-vdW": [4.3, 5.7, 6.7], "RPBE": [1.7, 3.5, 4.8], "range": [4.1, 3.4, 3.0], "range_without_RPBE": [1.5, 1.2, 1.1]}}, "backward": {"rev-vdW-DF2_zero_point_change_to_the_top_eV": -0.08, "rev-vdW-DF2_prefactor_over_the_top_at_300_°C_per_s": "1.6e+13", "log10_rate_constant_per_s": {"rev-vdW-DF2": [4.9, 6.5, 7.5], "r²SCAN+rVV10": [3.2, 5.0, 6.3], "optB88-vdW": [4.9, 6.4, 7.5], "RPBE": [4.1, 5.8, 6.9], "range": [1.7, 1.5, 1.2], "range_without_RPBE": [1.7, 1.5, 1.2]}}, "from_the_gas": {"about": "Of an ideal gas that is trapped at every collision, and then either leaves or takes this step, on 15 sites a nm².", "collisions_per_site_and_s_at_10_Pa": [7800.0, 7100.0, 6500.0], "log10_chance_per_collision": {"rev-vdW-DF2": [-4.9, -4.7, -4.5], "r²SCAN+rVV10": [-3.7, -3.7, -3.7], "optB88-vdW": [-4.5, -4.3, -4.2], "RPBE": [-18.2, -15.6, -13.8], "range": [14.5, 11.9, 10.1], "range_without_RPBE": [1.2, 1.0, 0.8]}}}, "in_rev-vdW-DF2": {"apart": {"cod*": "no bond to the slab", "cyclo[CH2CH2CHCHCH2CHCHCH]*": "C to 1 Al; C to 1 Cu", "H*": "H to 1 Al and 1 Cu"}, "along_the_path": {"before": {"eV_against_the_top_on_the_structures_mesh": -0.86, "parting_C8–H10_Å": 1.11, "bonded": "no bond to the slab"}, "top": {"eV_against_the_top_on_the_structures_mesh": 0.0, "parting_C8–H10_Å": 1.7, "bonded": "H to 1 Cu; C to 1 Al"}, "after": {"eV_against_the_top_on_the_structures_mesh": -0.6, "parting_C8–H10_Å": 3.21, "bonded": "H to 1 Al and 1 Cu; C to 1 Al"}}, "at_the_top": {"bonds_to_the_slab_Å": {"H10–Cu(s)": [1.65], "C13–Al(s)": [2.17]}, "own_bonds_Å": {"C1–C3": 1.34, "C3–C5": 1.51, "C5–C8": 1.52, "C8–C11": 1.38, "C11–C13": 1.44, "C13–C15": 1.54, "C1–C18": 1.5, "C15–C18": 1.53}, "bader_charge_e": -0.61, "bader_charges_e": {"C1": -0.08, "C3": -0.04, "C5": 0.05, "C8": -0.05, "C11": -0.04, "C13": -0.47, "C15": 0.06, "C18": 0.03}, "work_function_eV": {"clean": 4.6, "with_it": 4.13}, "d_band_centre_of_the_bonded_atoms_when_clean_eV": -3.3, "largest_move_of_a_slab_atom_Å": 0.11, "wavenumbers_cm-1": "653i 44 50 62 95 118 167 187 233 262 293 327 420 509 538 581 633 683 714 733 780 795 832 857 889 937 963 974 1005 1023 1049 1104 1139 1170 1193 1216 1237 1271 1304 1307 1335 1353 1384 1391 1398 1422 1447 1531 1659 2827 2904 2930 2939 2955 2970 2979 2983 2987 3024 3038", "structure_Å": "C1 0.00 0.00 2.56; H2 -0.84 -0.55 2.12; C3 -0.26 1.28 2.88; H4 -1.26 1.64 2.63; C5 0.62 2.30 3.58; H6 1.05 1.85 4.49; H7 -0.04 3.11 3.93; C8 1.75 2.94 2.79; H9 1.83 4.03 2.91; H10 1.02 3.09 1.26; C11 2.90 2.32 2.37; H12 3.68 2.99 1.98; C13 3.13 0.92 2.11; H14 4.20 0.75 1.91; C15 2.58 -0.17 3.03; H16 2.54 0.23 4.06; H17 3.32 -0.98 3.06; C18 1.24 -0.83 2.69; H19 1.05 -1.64 3.42; H20 1.36 -1.37 1.73; Cu(s) 0.78 2.64 -0.31; Al(s) 2.45 0.82 0.04"}}, "notes": ["In RPBE the reactant lies above the free molecule at this structure, so that method's rates here mean little.", "No barrier was sought between the gas and its adsorbed state."], "run_times": ["a search for a fragment's poses with the learned potential PET-MAD (92 atoms): 1,157 s on 16 vCPUs (Intel Xeon).", "a search for a step's saddles with the learned potential PET-MAD (92 atoms): 1,358 s on 16 vCPUs (AMD EPYC).", "rev-vdW-DF2 search for a saddle and its ends in our DFT code, with the learned potential PET-MAD choosing the steps (92 atoms): 1,996 s on 16 vCPUs (Intel Xeon).", "rev-vdW-DF2 relaxation of a slab in our DFT code (72 atoms): 53 s on 16 vCPUs (Intel Xeon).", "rev-vdW-DF2 single point on a slab in our DFT code, with a search for lower electronic states, 3 runs (72 to 92 atoms): 18 to 295 s each on 16 vCPUs (AMD EPYC, Intel Xeon).", "r²SCAN+rVV10 single point on a slab in our DFT code, with a search for lower electronic states, 2 runs (72 to 92 atoms): 249 to 322 s each on 16 vCPUs (Intel Xeon).", "optB88-vdW single point on a slab in our DFT code, with a search for lower electronic states, 2 runs (72 to 92 atoms): 32 to 48 s each on 16 vCPUs (AMD EPYC, Intel Xeon).", "RPBE single point on a slab in our DFT code, with a search for lower electronic states, 2 runs (72 to 92 atoms): 27 to 38 s each on 16 vCPUs (AMD EPYC).", "searches for saddles and their ends with a learned potential, and not DFT (92 atoms): 28 s on one shared H100.", "rev-vdW-DF2 force constants of an adsorbate by finite differences in our DFT code, 4 runs (92 atoms): 391 to 537 s each on 16 vCPUs (AMD EPYC, Intel Xeon)."]}